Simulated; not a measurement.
{"material": "amorphous SiO₂/largely crystalline HfO₂ with an oxide layer of Li, at 3.6×10¹⁴ cations/cm²", "family": "thinner and thicker dipole layers between amorphous silica and largely crystalline hafnia", "design": {"dopant": "Li", "codopant": null, "share": 50, "cations": 4}, "added_cations_1e14_per_cm2": {"Li": 3.63}, "method": "Learned potentials made this structure. NEP89 quenched the two films, and PET-MAD relaxed them, and then, with every mass set to 25 u, melted the middle of the stack at 5000 K, held it at 3200 K for 4.5 ps, cooled it to 1400 K in 9 ps and then to 100 K, and relaxed it. r²SCAN at 500 eV (PAW, Γ point, dipole correction) then relaxed it for up to 12 steps, towards 0.12 eV/Å. Atoms tagged 0 stayed where the potentials put them, and those tagged 2 moved as one body. The undoped stacks' and crystalline oxides' values were calculated beforehand in the DFT code, with the same PAW files. A threshold shift is the vacuum step of a blank, which is the same stack with a layer of HfO₂, less this stack's. The blank's layer has as many cations as this one. What HSE06 adds to the blank is taken from a blank with eight. No cell was tested for whether bonds still join the silica to the hafnia.", "check_against_measurements": "At this dose the method failed its check. With La, Al and Y, mean shifts from the blank were 0.165 V off, where predicting no shift gives 0.166, though the three came out in the measured order. From the stack with no layer, which wasn't the check's zero, they were 0.05 V off. The measured values were interpolated or scaled from other doses, and the other elements and quantities are unchecked at this one. No measured shift was compared for Li.", "limits": "There is no silicon channel, gate metal or fixed charge, and the layer was put at the interface by hand. The potentials have no explicit long-range electrostatics. PET-MAD's energies favour large dipoles more than r²SCAN's do, so it probably exaggerates differences between layers. The slab's free faces can set its gap. The melt's height is fixed by an assumed volume for each oxide, which the added thickness mostly repeats.", "note": "This is one small glass. Its step scatters from glass to glass by 0.6 to 1.2 V, depending on the layer, so only the mean of many is a prediction. A state's shares are as the DFT code divides it among the atoms, and another division would give other shares.", "zero_of_the_shifts": "The blank only adds HfO₂ to HfO₂, which should shift nothing, yet its vacuum step lies 0.21 ± 0.05 V from that of the stack with no layer, for an unknown cause. So the zero of these shifts is unsure by about that much, and those from the blank were mostly more negative than the measured ones.", "threshold_shift_of_all_cells_V": {"mean": -0.721, "standard_error": 0.085, "cells": 127, "mean_from_the_stack_with_no_layer": -0.509}, "r2SCAN": {"vacuum_step_hafnia_less_silica_eV": -1.708, "slab_gap_eV": 3.604, "highest_filled_state_shares": {"O": 0.93, "Si": 0.06, "Hf": 0.0, "Li": 0.02}, "lowest_empty_state_shares": {"O": 0.38, "Si": 0.0, "Hf": 0.61, "Li": 0.0}, "threshold_shift_V": 0.002, "largest_force_left_eV_per_angstrom": 0.097, "dopants": {"Li": {"effective_coordination_number": 3.48, "oxygen_bond_angstrom": 1.963, "share_of_its_oxygens_on_Si": 0.54, "share_of_its_oxygens_on_Hf": 0.77}}, "Si_O_Si_bridges": 43, "oxygens_on_one_Si": 10, "O_O_bonds": 0}, "structure_from_the_learned_potentials": {"cell_angstrom": [10.5, 10.5, 27.0], "elements": "O O O O O Si Si O Si Si Si Si O O O O O O Si O O O Si O Si Si O Si Si O O O O O O Si O O O O Si O O O O Si Si Si O O O Si Si Si O O O O O O O Si O O O Si O O Si Si O O Hf Hf O Hf Hf O Hf O O O O O Hf O O O O Hf O O Hf Hf Hf Hf Hf O Hf O O Hf Hf O O O O O O O O Hf O O Hf O Hf O O O O O Hf O O Hf O O O O O Hf O O O O Hf O Hf O O O Hf O Li O Li O Li Li", "tags": "111000101010110100111100010011000101110011101011010100111101110001110000212121122211121111122121111122212111222222222221211111122122211121121222111111", "positions_angstrom": [[7.351, 0.771, 9.623], [1.164, 7.817, 9.675], [9.414, 5.728, 13.548], [3.056, 2.138, 5.267], [9.836, 2.84, 7.56], [6.588, 8.017, 8.517], [9.196, 6.376, 12.092], [6.633, 6.939, 7.313], [2.718, 8.227, 9.327], [5.746, 5.693, 6.825], [10.32, 4.482, 13.994], [9.728, 3.36, 6.006], [9.338, 9.836, 10.442], [5.752, 3.905, 13.52], [7.892, 8.933, 8.362], [2.502, 0.52, 10.978], [4.562, 0.267, 6.434], [6.863, 2.815, 7.5], [6.602, 7.569, 11.603], [2.339, 3.114, 11.017], [7.045, 2.021, 12.061], [6.41, 7.475, 10.006], [1.737, 2.535, 6.101], [1.404, 1.349, 7.177], [3.181, 6.99, 6.68], [0.777, 6.251, 9.955], [0.522, 5.616, 8.509], [4.098, 9.515, 7.301], [9.04, 9.239, 11.896], [3.834, 9.651, 12.881], [2.936, 9.624, 8.453], [5.341, 8.984, 8.19], [10.031, 4.957, 6.131], [0.48, 1.658, 12.246], [1.696, 6.51, 6.279], [1.442, 1.746, 10.976], [3.497, 8.267, 10.729], [2.681, 7.283, 13.229], [3.284, 7.019, 8.315], [5.412, 4.876, 8.186], [3.82, 0.448, 11.917], [0.553, 1.725, 9.644], [7.59, 6.333, 11.938], [1.871, 3.975, 6.869], [3.783, 1.692, 12.967], [6.883, 3.196, 5.905], [2.177, 4.477, 11.891], [4.396, 4.436, 14.193], [3.531, 8.483, 6.178], [2.037, 5.642, 10.791], [0.426, 2.668, 5.145], [3.699, 8.065, 12.356], [5.512, 3.273, 8.3], [0.095, 1.511, 8.132], [9.946, 5.788, 10.785], [7.413, 8.945, 12.059], [3.842, 3.365, 15.356], [0.929, 4.334, 12.851], [6.562, 4.777, 5.776], [5.148, 0.529, 11.002], [9.801, 7.858, 12.128], [8.482, 10.226, 9.123], [9.449, 0.382, 8.035], [4.343, 6.039, 6.1], [8.344, 2.953, 5.298], [6.39, 1.518, 10.672], [5.671, 2.807, 9.874], [5.244, 7.466, 12.424], [0.892, 5.282, 6.971], [4.426, 1.811, 6.058], [4.299, 2.592, 7.481], [5.72, 2.302, 5.21], [7.378, 1.85, 21.425], [1.162, 0.856, 16.973], [2.125, 0.707, 21.844], [0.307, 4.462, 17.366], [3.877, 1.857, 21.425], [2.063, 9.775, 18.22], [10.227, 1.23, 13.988], [2.122, 5.96, 21.852], [0.375, 3.11, 19.846], [9.125, 8.4, 21.794], [5.621, 4.516, 18.073], [1.567, 1.084, 14.923], [3.904, 3.248, 17.703], [5.63, 0.706, 21.848], [5.746, 9.652, 18.208], [7.31, 9.322, 16.04], [7.11, 3.814, 15.878], [6.198, 0.404, 16.604], [0.036, 2.389, 16.967], [0.373, 5.635, 20.038], [3.873, 7.11, 21.422], [0.52, 8.268, 17.626], [9.126, 9.768, 20.316], [6.105, 5.638, 16.441], [7.335, 8.202, 17.7], [2.39, 7.679, 16.758], [7.449, 3.008, 17.742], [8.339, 1.075, 14.787], [9.123, 5.958, 21.855], [0.374, 1.853, 21.425], [5.626, 9.771, 20.319], [5.736, 1.376, 14.862], [5.625, 5.962, 21.852], [7.915, 1.186, 17.387], [4.215, 10.078, 16.07], [2.212, 4.332, 18.133], [7.378, 0.385, 20.027], [5.624, 3.148, 21.799], [9.126, 3.145, 21.808], [2.124, 9.774, 20.316], [2.122, 8.401, 21.788], [0.374, 8.361, 19.835], [7.376, 7.107, 21.424], [0.374, 0.388, 20.03], [9.125, 4.517, 20.333], [7.384, 3.108, 19.846], [5.621, 8.403, 21.794], [4.62, 5.782, 15.056], [3.876, 8.362, 19.836], [3.494, 4.575, 12.834], [7.239, 2.608, 14.052], [2.994, 1.659, 17.018], [9.347, 3.163, 13.909], [3.653, 1.275, 14.947], [5.332, 7.275, 17.378], [7.38, 8.357, 19.838], [3.874, 5.634, 20.039], [9.108, 9.115, 18.192], [3.878, 0.388, 20.032], [5.625, 4.522, 20.33], [2.127, 3.148, 21.8], [0.167, 9.782, 16.268], [5.536, 2.035, 17.693], [9.472, 10.105, 13.149], [0.373, 7.109, 21.422], [7.753, 6.588, 16.677], [3.846, 8.691, 17.551], [9.124, 0.702, 21.846], [0.012, 6.445, 17.401], [7.377, 5.634, 20.038], [2.122, 4.521, 20.328], [3.877, 3.11, 19.843], [7.804, 9.82, 14.215], [8.981, 4.274, 18.226], [2.725, 6.934, 14.997], [0.528, 4.622, 15.404], [8.908, 10.33, 16.597], [4.77, 3.269, 11.937]]}, "structure_after_r2SCAN": {"cell_angstrom": [10.5, 10.5, 27.0], "elements": "O O O O O Si Si O Si Si Si Si O O O O O O Si O O O Si O Si Si O Si Si O O O O O O Si O O O O Si O O O O Si Si Si O O O Si Si Si O O O O O O O Si O O O Si O O Si Si O O Hf Hf O Hf Hf O Hf O O O O O Hf O O O O Hf O O Hf Hf Hf Hf Hf O Hf O O Hf Hf O O O O O O O O Hf O O Hf O Hf O O O O O Hf O O Hf O O O O O Hf O O O O Hf O Hf O O O Hf O Li O Li O Li Li", "tags": "111000101010110100111100010011000101110011101011010100111101110001110000212121122211121111122121111122212111222222222221211111122122211121121222111111", "positions_angstrom": [[7.372, 0.779, 9.606], [1.16, 7.83, 9.665], [9.448, 5.718, 13.512], [3.056, 2.138, 5.267], [9.836, 2.84, 7.56], [6.588, 8.017, 8.517], [9.205, 6.371, 12.069], [6.633, 6.939, 7.313], [2.717, 8.229, 9.318], [5.746, 5.693, 6.825], [10.373, 4.485, 13.946], [9.728, 3.36, 6.006], [9.36, 9.824, 10.42], [5.809, 3.985, 13.437], [7.892, 8.933, 8.362], [2.529, 0.534, 10.917], [4.562, 0.267, 6.434], [6.863, 2.815, 7.5], [6.609, 7.576, 11.591], [2.344, 3.126, 10.944], [7.039, 2.034, 12.03], [6.412, 7.457, 9.998], [1.737, 2.535, 6.101], [1.404, 1.349, 7.177], [3.181, 6.99, 6.68], [0.779, 6.262, 9.942], [0.522, 5.616, 8.509], [4.098, 9.515, 7.301], [9.062, 9.229, 11.871], [3.832, 9.684, 12.844], [2.936, 9.624, 8.453], [5.341, 8.984, 8.19], [10.031, 4.957, 6.131], [0.518, 1.656, 12.222], [1.696, 6.51, 6.279], [1.46, 1.752, 10.943], [3.513, 8.275, 10.706], [2.674, 7.313, 13.187], [3.284, 7.019, 8.315], [5.412, 4.876, 8.186], [3.847, 0.462, 11.853], [0.535, 1.726, 9.641], [7.596, 6.342, 11.938], [1.871, 3.975, 6.869], [3.83, 1.736, 12.866], [6.883, 3.196, 5.905], [2.213, 4.48, 11.825], [4.439, 4.513, 14.087], [3.531, 8.483, 6.178], [2.049, 5.659, 10.751], [0.426, 2.668, 5.145], [3.704, 8.095, 12.331], [5.512, 3.273, 8.3], [0.095, 1.511, 8.132], [9.949, 5.78, 10.763], [7.434, 8.946, 12.023], [3.859, 3.454, 15.242], [0.992, 4.328, 12.82], [6.562, 4.777, 5.776], [5.181, 0.483, 10.947], [9.818, 7.848, 12.1], [8.49, 10.222, 9.116], [9.449, 0.382, 8.035], [4.343, 6.039, 6.1], [8.344, 2.953, 5.298], [6.401, 1.51, 10.649], [5.664, 2.801, 9.868], [5.252, 7.502, 12.415], [0.892, 5.282, 6.971], [4.426, 1.811, 6.058], [4.299, 2.592, 7.481], [5.72, 2.302, 5.21], [7.351, 1.962, 21.333], [1.184, 0.944, 16.867], [2.098, 0.818, 21.752], [0.3, 4.55, 17.309], [3.85, 1.969, 21.332], [2.042, 9.874, 18.127], [10.241, 1.222, 13.944], [2.095, 6.072, 21.76], [0.347, 3.222, 19.754], [9.098, 8.512, 21.702], [5.607, 4.629, 17.969], [1.596, 1.155, 14.844], [3.893, 3.356, 17.61], [5.602, 0.818, 21.756], [5.716, 9.75, 18.13], [7.279, 9.42, 15.97], [7.12, 3.903, 15.795], [6.175, 0.508, 16.552], [0.053, 2.465, 16.904], [0.345, 5.747, 19.946], [3.845, 7.222, 21.33], [0.492, 8.368, 17.52], [9.098, 9.88, 20.223], [6.105, 5.743, 16.338], [7.318, 8.298, 17.608], [2.378, 7.773, 16.682], [7.427, 3.112, 17.662], [8.339, 1.106, 14.714], [9.095, 6.07, 21.763], [0.347, 1.965, 21.333], [5.599, 9.883, 20.227], [5.745, 1.483, 14.815], [5.597, 6.074, 21.759], [7.896, 1.301, 17.3], [4.199, 10.174, 15.988], [2.205, 4.446, 18.058], [7.35, 0.497, 19.935], [5.597, 3.26, 21.707], [9.099, 3.257, 21.715], [2.097, 9.886, 20.224], [2.094, 8.513, 21.696], [0.347, 8.473, 19.743], [7.348, 7.219, 21.332], [0.347, 0.5, 19.937], [9.097, 4.629, 20.24], [7.357, 3.22, 19.754], [5.594, 8.514, 21.702], [4.637, 5.868, 14.941], [3.848, 8.474, 19.744], [3.557, 4.609, 12.715], [7.27, 2.669, 14.009], [3.003, 1.774, 16.925], [9.399, 3.172, 13.863], [3.668, 1.36, 14.845], [5.315, 7.369, 17.279], [7.352, 8.469, 19.746], [3.847, 5.746, 19.947], [9.086, 9.219, 18.094], [3.851, 0.5, 19.94], [5.598, 4.634, 20.238], [2.1, 3.26, 21.707], [0.149, 9.891, 16.151], [5.522, 2.14, 17.642], [9.492, 10.096, 13.118], [0.346, 7.221, 21.329], [7.746, 6.69, 16.59], [3.831, 8.781, 17.46], [9.096, 0.813, 21.753], [0.003, 6.542, 17.285], [7.35, 5.746, 19.946], [2.095, 4.633, 20.236], [3.85, 3.222, 19.75], [7.797, 9.859, 14.164], [8.964, 4.374, 18.138], [2.7, 6.972, 14.95], [0.572, 4.666, 15.356], [8.889, 10.444, 16.507], [4.868, 3.332, 11.848]]}, "run_times": ["melt and quench of 2 cells with the learned potential PET-MAD, 64 runs (150 atoms): 2,123 to 4,184 s each on 4 vCPUs (AMD EPYC, Intel Xeon).", "r²SCAN relaxation, 127 runs (150 atoms): 63 to 584 s each on 16 vCPUs (AMD EPYC, Intel Xeon).", "HSE06 single point, 4 runs (150 atoms): 293 to 664 s each on 16 vCPUs (AMD EPYC)."]}